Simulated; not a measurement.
{"material": "amorphous Hf₀.₉Si₀.₁O₁.₇₁N₀.₁₉ on GaN", "family": "amorphous insulators on GaN and silicon carbide", "design": {"channel": "GaN", "host": "Hf", "guest": "Si", "share": 0.1, "nitrogen": 0.1}, "what": "one periodic stack of amorphous Hf₀.₉Si₀.₁O₁.₇₁N₀.₁₉ and GaN(0001), with two interfaces", "formula": "Ga120Hf33H18N128O71Si4", "method": "Quenched from the melt with the learned potential PET-MAD, and partly relaxed in r²SCAN with the channel's inner planes held. The barriers use this stack's line-up, HSE06 edges for the channel, and dielectric-dependent PBE0 edges for the vibrating glass. The channel is two mirrored halves, whose backs are capped with hydrogen and face each other across a gap.", "check_against_measurements": {"summary": "Barriers for holes were compared with 18 photoemission values from three groups, mostly of simple oxides on GaN. A change of insulator within one group's values was 0.63 eV off, against 1.03 eV for predicting no change, but among the metal oxides alone it was hardly better than predicting no change. Barriers for electrons failed the same check (1.6 eV off, no better than no change), and oxynitrides, the interface's own dipole and the other properties are unchecked.", "properties": {"barrier for holes": {"bar": "missed, with an error in a change of 0.63 eV, where 0.5 was allowed and predicting no change gives 1.03", "least_change_taken_as_resolved": "0.65 eV"}}, "failed": {"barrier for electrons": "an error in a change of 1.63 eV, against a bar of 0.50 and 1.60 for predicting no change"}}, "known_limit": "Against 12 measured cases on GaN and SiC, ten of this method's conduction edges were within about 0.8 eV, as often high as low. MgO's was about 3 eV too low, and that of an oxide of Al and Ti 1.5 eV too high. So a change in the barrier for electrons between insulators was no better than predicting none.", "caveats": ["By our own rule, a cell is partly crystallised if its cations' strongest Bragg peak is over half a perfect crystal's. Glassy ones have 0.15 to 0.4 of it, and some lie between.", "The hybrid's gaps of these glasses can miss those of real films by about 2 eV either way. Silica's is 9.9 eV against a measured 8.9 (Afanas'ev and Stesmans, 2000), and MgO's barriers on GaN are 2.3 eV for holes and 0.1 for electrons, against a measured 1.2 and 2.8 (Supardan and colleagues, 2019)."], "against_photoemission": "This very pair wasn't compared. In the check's HfO₂ on GaN, the barrier for holes is 0.31 eV above the median of 2 series of measurements (whose values span 1.3 eV). Nitrogen moves the valence edge, and this design may miss by another amount.", "quench_ps": 13.8, "partly_crystallised": false, "strongest_bragg_peak_of_the_cations": 0.343, "barriers_ev": {"electrons": 2.019, "holes": 0.294}, "r2scan_gap_at_one_k_point_ev": 1.933, "largest_force_left_ev_angstrom": 0.064, "structure_from_learned_potential": {"lattice_angstrom": [[9.567, 5.524, 0.0], [-9.567, 5.524, 0.0], [0.0, 0.0, 46.684]], "sites_fractional": [["Ga", 0.9997, 0.5004, 0.5988], ["Ga", 0.164, 0.8345, 0.5988], ["Ga", 0.0021, 0.0034, 0.6006], ["Ga", 0.1628, 0.3339, 0.6014], ["Ga", 0.3345, 0.6697, 0.6013], ["Ga", 0.333, 0.1741, 0.6007], ["Ga", 0.5036, 0.508, 0.6007], ["Ga", 0.664, 0.8319, 0.6029], ["Ga", 0.4993, 0.0007, 0.6013], ["Ga", 0.662, 0.3347, 0.5998], ["Ga", 0.8328, 0.6707, 0.5988], ["Ga", 0.8303, 0.1717, 0.6011], ["N", 0.167, 0.6686, 0.5863], ["N", 0.3331, 0.0044, 0.5885], ["N", 0.1653, 0.1697, 0.5867], ["N", 0.332, 0.5004, 0.5885], ["N", 0.5024, 0.8362, 0.5874], ["N", 0.4986, 0.3394, 0.5865], ["N", 0.6671, 0.6717, 0.5863], ["N", 0.8312, 0.0017, 0.5898], ["N", 0.6635, 0.1681, 0.5868], ["N", 0.8317, 0.5018, 0.5877], ["N", 0.9989, 0.8366, 0.586], ["N", 0.9982, 0.3331, 0.5863], ["Ga", 0.1673, 0.6668, 0.5449], ["Ga", 0.334, 0.0011, 0.5456], ["Ga", 0.1665, 0.1673, 0.5452], ["Ga", 0.333, 0.4998, 0.5459], ["Ga", 0.5008, 0.8337, 0.5456], ["Ga", 0.4997, 0.3343, 0.5451], ["Ga", 0.6662, 0.6676, 0.5449], ["Ga", 0.8325, 0.9998, 0.5463], ["Ga", 0.6663, 0.1665, 0.5452], ["Ga", 0.833, 0.5, 0.5451], ["Ga", 0.9999, 0.834, 0.5446], ["Ga", 0.9999, 0.3328, 0.5449], ["N", 0.0, 0.5, 0.5317], ["N", 0.1667, 0.8333, 0.5317], ["N", 0.0, 0.0, 0.5317], ["N", 0.1667, 0.3333, 0.5317], ["N", 0.3333, 0.6667, 0.5317], ["N", 0.3333, 0.1667, 0.5317], ["N", 0.5, 0.5, 0.5317], ["N", 0.6667, 0.8333, 0.5317], ["N", 0.5, 0.0, 0.5317], ["N", 0.6667, 0.3333, 0.5317], ["N", 0.8333, 0.6667, 0.5317], ["N", 0.8333, 0.1667, 0.5317], ["Ga", 0.0, 0.5, 0.4897], ["Ga", 0.1667, 0.8333, 0.4897], ["Ga", 0.0, 0.0, 0.4897], ["Ga", 0.1667, 0.3333, 0.4897], ["Ga", 0.3333, 0.6667, 0.4897], ["Ga", 0.3333, 0.1667, 0.4897], ["Ga", 0.5, 0.5, 0.4897], ["Ga", 0.6667, 0.8333, 0.4897], ["Ga", 0.5, 0.0, 0.4897], ["Ga", 0.6667, 0.3333, 0.4897], ["Ga", 0.8333, 0.6667, 0.4897], ["Ga", 0.8333, 0.1667, 0.4897], ["N", 0.1667, 0.6667, 0.476], ["N", 0.3333, 1.0, 0.476], ["N", 0.1667, 0.1667, 0.476], ["N", 0.3333, 0.5, 0.476], ["N", 0.5, 0.8333, 0.476], ["N", 0.5, 0.3333, 0.476], ["N", 0.6667, 0.6667, 0.476], ["N", 0.8333, 1.0, 0.476], ["N", 0.6667, 0.1667, 0.476], ["N", 0.8333, 0.5, 0.476], ["N", 0.0, 0.8333, 0.476], ["N", 1.0, 0.3333, 0.476], ["Ga", 0.1667, 0.6667, 0.4341], ["Ga", 0.3333, 1.0, 0.4341], ["Ga", 0.1667, 0.1667, 0.4341], ["Ga", 0.3333, 0.5, 0.4341], ["Ga", 0.5, 0.8333, 0.4341], ["Ga", 0.5, 0.3333, 0.4341], ["Ga", 0.6667, 0.6667, 0.4341], ["Ga", 0.8333, 1.0, 0.4341], ["Ga", 0.6667, 0.1667, 0.4341], ["Ga", 0.8333, 0.5, 0.4341], ["Ga", 0.0, 0.8333, 0.4341], ["Ga", 1.0, 0.3333, 0.4341], ["N", 0.0, 0.5, 0.4204], ["N", 0.1667, 0.8333, 0.4204], ["N", 0.0, 0.0, 0.4204], ["N", 0.1667, 0.3333, 0.4204], ["N", 0.3333, 0.6667, 0.4204], ["N", 0.3333, 0.1667, 0.4204], ["N", 0.5, 0.5, 0.4204], ["N", 0.6667, 0.8333, 0.4204], ["N", 0.5, 0.0, 0.4204], ["N", 0.6667, 0.3333, 0.4204], ["N", 0.8333, 0.6667, 0.4204], ["N", 0.8333, 0.1667, 0.4204], ["Ga", 0.0, 0.5, 0.3785], ["Ga", 0.1667, 0.8333, 0.3785], ["Ga", 0.0, 0.0, 0.3785], ["Ga", 0.1667, 0.3333, 0.3785], ["Ga", 0.3333, 0.6667, 0.3785], ["Ga", 0.3333, 0.1667, 0.3785], ["Ga", 0.5, 0.5, 0.3785], ["Ga", 0.6667, 0.8333, 0.3785], ["Ga", 0.5, 0.0, 0.3785], ["Ga", 0.6667, 0.3333, 0.3785], ["Ga", 0.8333, 0.6667, 0.3785], ["Ga", 0.8333, 0.1667, 0.3785], ["N", 0.1667, 0.6667, 0.3648], ["N", 0.3333, 1.0, 0.3648], ["N", 0.1667, 0.1667, 0.3648], ["N", 0.3333, 0.5, 0.3648], ["N", 0.5, 0.8333, 0.3648], ["N", 0.5, 0.3333, 0.3648], ["N", 0.6667, 0.6667, 0.3648], ["N", 0.8333, 1.0, 0.3648], ["N", 0.6667, 0.1667, 0.3648], ["N", 0.8333, 0.5, 0.3648], ["N", 0.0, 0.8333, 0.3648], ["N", 1.0, 0.3333, 0.3648], ["H", 0.3333, 1.0, 0.3429], ["H", 0.1667, 0.1667, 0.3429], ["H", 0.3333, 0.5, 0.3429], ["H", 0.5, 0.8333, 0.3429], ["H", 0.6667, 0.6667, 0.3429], ["H", 0.6667, 0.1667, 0.3429], ["H", 0.8333, 0.5, 0.3429], ["H", 0.0, 0.8333, 0.3429], ["H", 1.0, 0.3333, 0.3429], ["Ga", 0.9957, 0.4951, 0.0016], ["Ga", 0.164, 0.8274, 0.9991], ["Ga", 0.0024, 0.9947, 0.0002], ["Ga", 0.1661, 0.3319, 0.0007], ["Ga", 0.3332, 0.6659, 0.0011], ["Ga", 0.3325, 0.1677, 0.9985], ["Ga", 0.4972, 0.4964, 0.001], ["Ga", 0.6661, 0.8307, 0.0004], ["Ga", 0.5023, 0.0027, 0.9995], ["Ga", 0.6666, 0.3347, 0.0003], ["Ga", 0.8315, 0.6615, 0.9982], ["Ga", 0.8363, 0.1648, 0.0025], ["N", 0.1661, 0.6641, 0.0142], ["N", 0.3322, 0.9987, 0.0116], ["N", 0.1648, 0.163, 0.0138], ["N", 0.3337, 0.5007, 0.0144], ["N", 0.501, 0.8348, 0.0134], ["N", 0.499, 0.3315, 0.014], ["N", 0.6646, 0.6639, 0.0133], ["N", 0.8342, 0.9956, 0.0137], ["N", 0.6681, 0.1664, 0.014], ["N", 0.8315, 0.499, 0.0144], ["N", 0.9987, 0.8279, 0.0137], ["N", 0.0008, 0.3306, 0.0148], ["Ga", 0.1667, 0.6668, 0.0557], ["Ga", 0.3329, 1.0, 0.0547], ["Ga", 0.1666, 0.166, 0.0554], ["Ga", 0.3336, 0.5003, 0.0559], ["Ga", 0.5004, 0.8338, 0.0555], ["Ga", 0.4998, 0.3329, 0.0556], ["Ga", 0.6668, 0.6661, 0.0553], ["Ga", 0.8338, 0.9991, 0.0558], ["Ga", 0.6666, 0.1668, 0.0557], ["Ga", 0.8329, 0.5003, 0.0557], ["Ga", 0.9997, 0.8322, 0.0553], ["Ga", 0.0007, 0.3333, 0.0562], ["N", 0.0, 0.5, 0.0693], ["N", 0.1667, 0.8333, 0.0693], ["N", 0.0, 0.0, 0.0693], ["N", 0.1667, 0.3333, 0.0693], ["N", 0.3333, 0.6667, 0.0693], ["N", 0.3333, 0.1667, 0.0693], ["N", 0.5, 0.5, 0.0693], ["N", 0.6667, 0.8333, 0.0693], ["N", 0.5, 0.0, 0.0693], ["N", 0.6667, 0.3333, 0.0693], ["N", 0.8333, 0.6667, 0.0693], ["N", 0.8333, 0.1667, 0.0693], ["Ga", 0.0, 0.5, 0.1113], ["Ga", 0.1667, 0.8333, 0.1113], ["Ga", 0.0, 0.0, 0.1113], ["Ga", 0.1667, 0.3333, 0.1113], ["Ga", 0.3333, 0.6667, 0.1113], ["Ga", 0.3333, 0.1667, 0.1113], ["Ga", 0.5, 0.5, 0.1113], ["Ga", 0.6667, 0.8333, 0.1113], ["Ga", 0.5, 0.0, 0.1113], ["Ga", 0.6667, 0.3333, 0.1113], ["Ga", 0.8333, 0.6667, 0.1113], ["Ga", 0.8333, 0.1667, 0.1113], ["N", 0.1667, 0.6667, 0.125], ["N", 0.3333, 1.0, 0.125], ["N", 0.1667, 0.1667, 0.125], ["N", 0.3333, 0.5, 0.125], ["N", 0.5, 0.8333, 0.125], ["N", 0.5, 0.3333, 0.125], ["N", 0.6667, 0.6667, 0.125], ["N", 0.8333, 1.0, 0.125], ["N", 0.6667, 0.1667, 0.125], ["N", 0.8333, 0.5, 0.125], ["N", 0.0, 0.8333, 0.125], ["N", 1.0, 0.3333, 0.125], ["Ga", 0.1667, 0.6667, 0.1669], ["Ga", 0.3333, 1.0, 0.1669], ["Ga", 0.1667, 0.1667, 0.1669], ["Ga", 0.3333, 0.5, 0.1669], ["Ga", 0.5, 0.8333, 0.1669], ["Ga", 0.5, 0.3333, 0.1669], ["Ga", 0.6667, 0.6667, 0.1669], ["Ga", 0.8333, 1.0, 0.1669], ["Ga", 0.6667, 0.1667, 0.1669], ["Ga", 0.8333, 0.5, 0.1669], ["Ga", 0.0, 0.8333, 0.1669], ["Ga", 1.0, 0.3333, 0.1669], ["N", 0.0, 0.5, 0.1806], ["N", 0.1667, 0.8333, 0.1806], ["N", 0.0, 0.0, 0.1806], ["N", 0.1667, 0.3333, 0.1806], ["N", 0.3333, 0.6667, 0.1806], ["N", 0.3333, 0.1667, 0.1806], ["N", 0.5, 0.5, 0.1806], ["N", 0.6667, 0.8333, 0.1806], ["N", 0.5, 0.0, 0.1806], ["N", 0.6667, 0.3333, 0.1806], ["N", 0.8333, 0.6667, 0.1806], ["N", 0.8333, 0.1667, 0.1806], ["Ga", 0.0, 0.5, 0.2225], ["Ga", 0.1667, 0.8333, 0.2225], ["Ga", 0.0, 0.0, 0.2225], ["Ga", 0.1667, 0.3333, 0.2225], ["Ga", 0.3333, 0.6667, 0.2225], ["Ga", 0.3333, 0.1667, 0.2225], ["Ga", 0.5, 0.5, 0.2225], ["Ga", 0.6667, 0.8333, 0.2225], ["Ga", 0.5, 0.0, 0.2225], ["Ga", 0.6667, 0.3333, 0.2225], ["Ga", 0.8333, 0.6667, 0.2225], ["Ga", 0.8333, 0.1667, 0.2225], ["N", 0.1667, 0.6667, 0.2362], ["N", 0.3333, 1.0, 0.2362], ["N", 0.1667, 0.1667, 0.2362], ["N", 0.3333, 0.5, 0.2362], ["N", 0.5, 0.8333, 0.2362], ["N", 0.5, 0.3333, 0.2362], ["N", 0.6667, 0.6667, 0.2362], ["N", 0.8333, 1.0, 0.2362], ["N", 0.6667, 0.1667, 0.2362], ["N", 0.8333, 0.5, 0.2362], ["N", 0.0, 0.8333, 0.2362], ["N", 1.0, 0.3333, 0.2362], ["H", 0.3333, 1.0, 0.2581], ["H", 0.1667, 0.1667, 0.2581], ["H", 0.3333, 0.5, 0.2581], ["H", 0.5, 0.8333, 0.2581], ["H", 0.6667, 0.6667, 0.2581], ["H", 0.6667, 0.1667, 0.2581], ["H", 0.8333, 0.5, 0.2581], ["H", 0.0, 0.8333, 0.2581], ["H", 1.0, 0.3333, 0.2581], ["O", 0.8213, 0.2072, 0.64], ["N", 0.8186, 0.0388, 0.7403], ["O", 0.4277, 0.3759, 0.7791], ["O", 0.0163, 0.4954, 0.6382], ["O", 0.1288, 0.9511, 0.8987], ["N", 0.1016, 0.4432, 0.8559], ["Hf", 0.4918, 0.3606, 0.6661], ["Hf", 0.7203, 0.0957, 0.8731], ["O", 0.9696, 0.5092, 0.7392], ["Hf", 0.6475, 0.1825, 0.6652], ["O", 0.8193, 0.3489, 0.6874], ["N", 0.8166, 0.6573, 0.9582], ["Hf", 0.4911, 0.8383, 0.9353], ["O", 0.7741, 0.0199, 0.7987], ["N", 0.0299, 0.6573, 0.9072], ["N", 0.3086, 0.8086, 0.6922], ["O", 0.6864, 0.6751, 0.8345], ["Hf", 0.6494, 0.6364, 0.9357], ["O", 0.0033, 0.6781, 0.7951], ["Hf", 0.869, 0.6667, 0.827], ["O", 0.5177, 0.0029, 0.6411], ["O", 0.8176, 0.8161, 0.6828], ["O", 0.0899, 0.0059, 0.7584], ["Hf", 0.2273, 0.4021, 0.8832], ["O", 0.9441, 0.8712, 0.8466], ["Hf", 0.0098, 0.2809, 0.8307], ["O", 0.1375, 0.7944, 0.9596], ["Si", 0.5122, 0.222, 0.7271], ["O", 0.6478, 0.7984, 0.6443], ["O", 0.0023, 0.386, 0.7971], ["Hf", 0.8831, 0.4393, 0.779], ["O", 0.4795, 0.4831, 0.9595], ["O", 0.3316, 0.8116, 0.9108], ["O", 0.6407, 0.8694, 0.8593], ["O", 0.9659, 0.1187, 0.9057], ["O", 0.5047, 0.9788, 0.7985], ["O", 0.8364, 0.2708, 0.8494], ["O", 0.5429, 0.0766, 0.8608], ["O", 0.8377, 0.1524, 0.9619], ["Si", 0.3262, 0.3363, 0.9483], ["Hf", 0.4073, 0.0063, 0.8289], ["Hf", 0.176, 0.6394, 0.725], ["O", 0.128, 0.8064, 0.6382], ["O", 0.8359, 0.8339, 0.9138], ["O", 0.1553, 0.2231, 0.8586], ["Hf", 0.1915, 0.8196, 0.8864], ["O", 0.531, 0.0145, 0.9593], ["Hf", 0.7785, 0.8897, 0.8289], ["O", 0.5131, 0.0792, 0.7363], ["O", 0.5285, 0.7073, 0.9123], ["O", 0.5773, 0.6463, 0.7501], ["O", 0.3313, 0.2167, 0.6393], ["O", 0.678, 0.549, 0.6827], ["Hf", 0.8234, 0.5216, 0.7082], ["Hf", 0.295, 0.9625, 0.7158], ["O", 0.6616, 0.8276, 0.9593], ["O", 0.6238, 0.3152, 0.6386], ["Hf", 0.8037, 0.9857, 0.7002], ["Hf", 0.9319, 0.0363, 0.7729], ["O", 0.3352, 0.2035, 0.9601], ["Hf", 0.1673, 0.1797, 0.6672], ["O", 0.7434, 0.5059, 0.7972], ["O", 0.8696, 0.8406, 0.7904], ["O", 0.8292, 0.7016, 0.6383], ["O", 0.1571, 0.9974, 0.6896], ["O", 0.6592, 0.0219, 0.6858], ["O", 0.9003, 0.5585, 0.854], ["Hf", 0.9536, 0.4489, 0.8801], ["O", 0.9967, 0.4822, 0.963], ["Si", 0.4937, 0.7117, 0.7342], ["O", 0.1198, 0.5104, 0.6895], ["Si", 0.6932, 0.6792, 0.6586], ["O", 0.3249, 0.3311, 0.6873], ["N", 0.511, 0.2126, 0.691], ["O", 0.198, 0.3468, 0.9624], ["O", 0.3926, 0.5316, 0.862], ["N", 0.3401, 0.6927, 0.6407], ["O", 0.5478, 0.7461, 0.7003], ["Hf", 0.4871, 0.8315, 0.668], ["O", 0.3249, 0.6071, 0.7367], ["O", 0.6481, 0.5641, 0.8977], ["O", 0.6725, 0.0077, 0.9151], ["O", 0.0953, 0.1947, 0.7946], ["O", 0.8306, 0.6462, 0.7417], ["Hf", 0.8513, 0.9974, 0.9371], ["O", 0.034, 0.0058, 0.6399], ["Hf", 0.9818, 0.7917, 0.9353], ["Hf", 0.0018, 0.7904, 0.7628], ["O", 0.3174, 0.3455, 0.9143], ["O", 0.6297, 0.3835, 0.7359], ["O", 0.98, 0.1581, 0.6855], ["O", 0.2442, 0.8441, 0.8459], ["O", 0.7902, 0.2743, 0.9026], ["Hf", 0.6403, 0.0416, 0.7663], ["O", 0.3524, 0.1686, 0.7391], ["O", 0.5284, 0.8545, 0.749], ["O", 0.9903, 0.9706, 0.96], ["O", 0.3366, 0.689, 0.961], ["N", 0.1759, 0.8137, 0.7422], ["Hf", 0.984, 0.3373, 0.6663], ["O", 0.3214, 0.1053, 0.8097], ["O", 0.1234, 0.4692, 0.9103], ["O", 0.6684, 0.3221, 0.9614], ["O", 0.9896, 0.6718, 0.6877], ["O", 0.1264, 0.3079, 0.6411], ["Hf", 0.0319, 0.0384, 0.876], ["Hf", 0.7053, 0.1942, 0.9413], ["Hf", 0.615, 0.5092, 0.7669], ["O", 0.5504, 0.5394, 0.6404], ["Hf", 0.1696, 0.6694, 0.6598], ["O", 0.7373, 0.2531, 0.7698], ["Hf", 0.5787, 0.661, 0.8728], ["Hf", 0.143, 0.6124, 0.9389], ["O", 0.8868, 0.0727, 0.8512], ["Hf", 0.2671, 0.1842, 0.7794], ["Hf", 0.0029, 0.8416, 0.6653]]}, "structure_after_r2scan": {"lattice_angstrom": [[9.567, 5.524, 0.0], [-9.567, 5.524, 0.0], [0.0, 0.0, 46.684]], "sites_fractional": [["Ga", 0.9994, 0.4975, 0.5992], ["Ga", 0.1631, 0.8314, 0.5992], ["Ga", 0.0017, 0.0008, 0.6009], ["Ga", 0.1621, 0.3309, 0.6018], ["Ga", 0.3341, 0.6676, 0.602], ["Ga", 0.3321, 0.1716, 0.6009], ["Ga", 0.5029, 0.5056, 0.6009], ["Ga", 0.6637, 0.8293, 0.6034], ["Ga", 0.4989, 0.9983, 0.6016], ["Ga", 0.6611, 0.3323, 0.6001], ["Ga", 0.8321, 0.6681, 0.5989], ["Ga", 0.8299, 0.1694, 0.6012], ["N", 0.1664, 0.6662, 0.5864], ["N", 0.3324, 0.0019, 0.5887], ["N", 0.1647, 0.1674, 0.5869], ["N", 0.3314, 0.4981, 0.5886], ["N", 0.5025, 0.8342, 0.5876], ["N", 0.4978, 0.3372, 0.5866], ["N", 0.6666, 0.6697, 0.5864], ["N", 0.8308, 0.9993, 0.5898], ["N", 0.6629, 0.1661, 0.5869], ["N", 0.8314, 0.4994, 0.5877], ["N", 0.9984, 0.8342, 0.5861], ["N", 0.998, 0.3307, 0.5864], ["Ga", 0.1673, 0.6666, 0.5451], ["Ga", 0.3339, 0.0008, 0.5459], ["Ga", 0.1665, 0.1672, 0.5454], ["Ga", 0.3328, 0.4995, 0.5462], ["Ga", 0.5008, 0.8335, 0.5459], ["Ga", 0.4996, 0.3341, 0.5452], ["Ga", 0.6662, 0.6675, 0.5451], ["Ga", 0.8324, 0.9994, 0.5465], ["Ga", 0.6661, 0.1663, 0.5454], ["Ga", 0.833, 0.4997, 0.5454], ["Ga", 1.0, 0.8339, 0.5448], ["Ga", 0.0001, 0.3326, 0.5451], ["N", 0.0, 0.5, 0.5317], ["N", 0.1667, 0.8333, 0.5317], ["N", 0.0, 0.0, 0.5317], ["N", 0.1667, 0.3333, 0.5317], ["N", 0.3333, 0.6667, 0.5317], ["N", 0.3333, 0.1667, 0.5317], ["N", 0.5, 0.5, 0.5317], ["N", 0.6667, 0.8333, 0.5317], ["N", 0.5, 0.0, 0.5317], ["N", 0.6667, 0.3333, 0.5317], ["N", 0.8333, 0.6667, 0.5317], ["N", 0.8333, 0.1667, 0.5317], ["Ga", 0.0, 0.5, 0.4897], ["Ga", 0.1667, 0.8333, 0.4897], ["Ga", 0.0, 0.0, 0.4897], ["Ga", 0.1667, 0.3333, 0.4897], ["Ga", 0.3333, 0.6667, 0.4897], ["Ga", 0.3333, 0.1667, 0.4897], ["Ga", 0.5, 0.5, 0.4897], ["Ga", 0.6667, 0.8333, 0.4897], ["Ga", 0.5, 0.0, 0.4897], ["Ga", 0.6667, 0.3333, 0.4897], ["Ga", 0.8333, 0.6667, 0.4897], ["Ga", 0.8333, 0.1667, 0.4897], ["N", 0.1667, 0.6667, 0.476], ["N", 0.3333, 1.0, 0.476], ["N", 0.1667, 0.1667, 0.476], ["N", 0.3333, 0.5, 0.476], ["N", 0.5, 0.8333, 0.476], ["N", 0.5, 0.3333, 0.476], ["N", 0.6667, 0.6667, 0.476], ["N", 0.8333, 1.0, 0.476], ["N", 0.6667, 0.1667, 0.476], ["N", 0.8333, 0.5, 0.476], ["N", 0.0, 0.8333, 0.476], ["N", 1.0, 0.3333, 0.476], ["Ga", 0.1667, 0.6667, 0.4341], ["Ga", 0.3333, 1.0, 0.4341], ["Ga", 0.1667, 0.1667, 0.4341], ["Ga", 0.3333, 0.5, 0.4341], ["Ga", 0.5, 0.8333, 0.4341], ["Ga", 0.5, 0.3333, 0.4341], ["Ga", 0.6667, 0.6667, 0.4341], ["Ga", 0.8333, 1.0, 0.4341], ["Ga", 0.6667, 0.1667, 0.4341], ["Ga", 0.8333, 0.5, 0.4341], ["Ga", 0.0, 0.8333, 0.4341], ["Ga", 1.0, 0.3333, 0.4341], ["N", 0.0, 0.5, 0.4204], ["N", 0.1667, 0.8333, 0.4204], ["N", 0.0, 0.0, 0.4204], ["N", 0.1667, 0.3333, 0.4204], ["N", 0.3333, 0.6667, 0.4204], ["N", 0.3333, 0.1667, 0.4204], ["N", 0.5, 0.5, 0.4204], ["N", 0.6667, 0.8333, 0.4204], ["N", 0.5, 0.0, 0.4204], ["N", 0.6667, 0.3333, 0.4204], ["N", 0.8333, 0.6667, 0.4204], ["N", 0.8333, 0.1667, 0.4204], ["Ga", 0.0, 0.5, 0.3785], ["Ga", 0.1667, 0.8333, 0.3785], ["Ga", 0.0, 0.0, 0.3785], ["Ga", 0.1667, 0.3333, 0.3785], ["Ga", 0.3333, 0.6667, 0.3785], ["Ga", 0.3333, 0.1667, 0.3785], ["Ga", 0.5, 0.5, 0.3785], ["Ga", 0.6667, 0.8333, 0.3785], ["Ga", 0.5, 0.0, 0.3785], ["Ga", 0.6667, 0.3333, 0.3785], ["Ga", 0.8333, 0.6667, 0.3785], ["Ga", 0.8333, 0.1667, 0.3785], ["N", 0.1667, 0.6667, 0.3648], ["N", 0.3333, 1.0, 0.3648], ["N", 0.1667, 0.1667, 0.3648], ["N", 0.3333, 0.5, 0.3648], ["N", 0.5, 0.8333, 0.3648], ["N", 0.5, 0.3333, 0.3648], ["N", 0.6667, 0.6667, 0.3648], ["N", 0.8333, 1.0, 0.3648], ["N", 0.6667, 0.1667, 0.3648], ["N", 0.8333, 0.5, 0.3648], ["N", 0.0, 0.8333, 0.3648], ["N", 1.0, 0.3333, 0.3648], ["H", 0.3333, 1.0, 0.3429], ["H", 0.1667, 0.1667, 0.3429], ["H", 0.3333, 0.5, 0.3429], ["H", 0.5, 0.8333, 0.3429], ["H", 0.6667, 0.6667, 0.3429], ["H", 0.6667, 0.1667, 0.3429], ["H", 0.8333, 0.5, 0.3429], ["H", 0.0, 0.8333, 0.3429], ["H", 1.0, 0.3333, 0.3429], ["Ga", 0.999, 0.4982, 0.0013], ["Ga", 0.1651, 0.8288, 0.9988], ["Ga", 0.0039, 0.9967, 0.0001], ["Ga", 0.1685, 0.3335, 0.0008], ["Ga", 0.3352, 0.6675, 0.0009], ["Ga", 0.3343, 0.1688, 0.999], ["Ga", 0.4995, 0.498, 0.0013], ["Ga", 0.6689, 0.8327, 0.9997], ["Ga", 0.5041, 0.0038, 0.9994], ["Ga", 0.6688, 0.3362, 0.0004], ["Ga", 0.8338, 0.6642, 0.9971], ["Ga", 0.8377, 0.1672, 0.0021], ["N", 0.1689, 0.6666, 0.0142], ["N", 0.3339, 0.9997, 0.0117], ["N", 0.1665, 0.1645, 0.014], ["N", 0.3359, 0.5024, 0.0144], ["N", 0.5035, 0.8363, 0.0132], ["N", 0.5013, 0.3332, 0.0142], ["N", 0.6671, 0.6658, 0.013], ["N", 0.8358, 0.9979, 0.0134], ["N", 0.6695, 0.1676, 0.0141], ["N", 0.834, 0.5016, 0.014], ["N", 0.0002, 0.8295, 0.0135], ["N", 0.0027, 0.3325, 0.0145], ["Ga", 0.167, 0.6671, 0.0556], ["Ga", 0.333, 0.9999, 0.0546], ["Ga", 0.1665, 0.1661, 0.0555], ["Ga", 0.3337, 0.5005, 0.0559], ["Ga", 0.5007, 0.834, 0.0553], ["Ga", 0.5001, 0.3331, 0.0557], ["Ga", 0.6674, 0.6666, 0.0551], ["Ga", 0.8338, 0.9993, 0.0555], ["Ga", 0.6667, 0.1669, 0.0557], ["Ga", 0.8332, 0.5009, 0.0554], ["Ga", 0.9997, 0.8321, 0.0551], ["Ga", 0.0008, 0.3335, 0.056], ["N", 0.0, 0.5, 0.0693], ["N", 0.1667, 0.8333, 0.0693], ["N", 0.0, 0.0, 0.0693], ["N", 0.1667, 0.3333, 0.0693], ["N", 0.3333, 0.6667, 0.0693], ["N", 0.3333, 0.1667, 0.0693], ["N", 0.5, 0.5, 0.0693], ["N", 0.6667, 0.8333, 0.0693], ["N", 0.5, 0.0, 0.0693], ["N", 0.6667, 0.3333, 0.0693], ["N", 0.8333, 0.6667, 0.0693], ["N", 0.8333, 0.1667, 0.0693], ["Ga", 0.0, 0.5, 0.1113], ["Ga", 0.1667, 0.8333, 0.1113], ["Ga", 0.0, 0.0, 0.1113], ["Ga", 0.1667, 0.3333, 0.1113], ["Ga", 0.3333, 0.6667, 0.1113], ["Ga", 0.3333, 0.1667, 0.1113], ["Ga", 0.5, 0.5, 0.1113], ["Ga", 0.6667, 0.8333, 0.1113], ["Ga", 0.5, 0.0, 0.1113], ["Ga", 0.6667, 0.3333, 0.1113], ["Ga", 0.8333, 0.6667, 0.1113], ["Ga", 0.8333, 0.1667, 0.1113], ["N", 0.1667, 0.6667, 0.125], ["N", 0.3333, 1.0, 0.125], ["N", 0.1667, 0.1667, 0.125], ["N", 0.3333, 0.5, 0.125], ["N", 0.5, 0.8333, 0.125], ["N", 0.5, 0.3333, 0.125], ["N", 0.6667, 0.6667, 0.125], ["N", 0.8333, 1.0, 0.125], ["N", 0.6667, 0.1667, 0.125], ["N", 0.8333, 0.5, 0.125], ["N", 0.0, 0.8333, 0.125], ["N", 1.0, 0.3333, 0.125], ["Ga", 0.1667, 0.6667, 0.1669], ["Ga", 0.3333, 1.0, 0.1669], ["Ga", 0.1667, 0.1667, 0.1669], ["Ga", 0.3333, 0.5, 0.1669], ["Ga", 0.5, 0.8333, 0.1669], ["Ga", 0.5, 0.3333, 0.1669], ["Ga", 0.6667, 0.6667, 0.1669], ["Ga", 0.8333, 1.0, 0.1669], ["Ga", 0.6667, 0.1667, 0.1669], ["Ga", 0.8333, 0.5, 0.1669], ["Ga", 0.0, 0.8333, 0.1669], ["Ga", 1.0, 0.3333, 0.1669], ["N", 0.0, 0.5, 0.1806], ["N", 0.1667, 0.8333, 0.1806], ["N", 0.0, 0.0, 0.1806], ["N", 0.1667, 0.3333, 0.1806], ["N", 0.3333, 0.6667, 0.1806], ["N", 0.3333, 0.1667, 0.1806], ["N", 0.5, 0.5, 0.1806], ["N", 0.6667, 0.8333, 0.1806], ["N", 0.5, 0.0, 0.1806], ["N", 0.6667, 0.3333, 0.1806], ["N", 0.8333, 0.6667, 0.1806], ["N", 0.8333, 0.1667, 0.1806], ["Ga", 0.0, 0.5, 0.2225], ["Ga", 0.1667, 0.8333, 0.2225], ["Ga", 0.0, 0.0, 0.2225], ["Ga", 0.1667, 0.3333, 0.2225], ["Ga", 0.3333, 0.6667, 0.2225], ["Ga", 0.3333, 0.1667, 0.2225], ["Ga", 0.5, 0.5, 0.2225], ["Ga", 0.6667, 0.8333, 0.2225], ["Ga", 0.5, 0.0, 0.2225], ["Ga", 0.6667, 0.3333, 0.2225], ["Ga", 0.8333, 0.6667, 0.2225], ["Ga", 0.8333, 0.1667, 0.2225], ["N", 0.1667, 0.6667, 0.2362], ["N", 0.3333, 1.0, 0.2362], ["N", 0.1667, 0.1667, 0.2362], ["N", 0.3333, 0.5, 0.2362], ["N", 0.5, 0.8333, 0.2362], ["N", 0.5, 0.3333, 0.2362], ["N", 0.6667, 0.6667, 0.2362], ["N", 0.8333, 1.0, 0.2362], ["N", 0.6667, 0.1667, 0.2362], ["N", 0.8333, 0.5, 0.2362], ["N", 0.0, 0.8333, 0.2362], ["N", 1.0, 0.3333, 0.2362], ["H", 0.3333, 1.0, 0.2581], ["H", 0.1667, 0.1667, 0.2581], ["H", 0.3333, 0.5, 0.2581], ["H", 0.5, 0.8333, 0.2581], ["H", 0.6667, 0.6667, 0.2581], ["H", 0.6667, 0.1667, 0.2581], ["H", 0.8333, 0.5, 0.2581], ["H", 0.0, 0.8333, 0.2581], ["H", 1.0, 0.3333, 0.2581], ["O", 0.8206, 0.2012, 0.6399], ["N", 0.8104, 0.0228, 0.7405], ["O", 0.4262, 0.3711, 0.7786], ["O", 0.0164, 0.488, 0.6383], ["O", 0.1386, 0.9519, 0.898], ["N", 0.0887, 0.4201, 0.8565], ["Hf", 0.4887, 0.3553, 0.6664], ["Hf", 0.7057, 0.0881, 0.8718], ["O", 0.9687, 0.5007, 0.7393], ["Hf", 0.6479, 0.1796, 0.6653], ["O", 0.82, 0.3418, 0.6875], ["N", 0.82, 0.6658, 0.9569], ["Hf", 0.4967, 0.8398, 0.9351], ["O", 0.7806, 0.0185, 0.7992], ["N", 0.0367, 0.6599, 0.9062], ["N", 0.3064, 0.7996, 0.6927], ["O", 0.6775, 0.6651, 0.8345], ["Hf", 0.6461, 0.6354, 0.9355], ["O", 0.9988, 0.6675, 0.7954], ["Hf", 0.8621, 0.6579, 0.8268], ["O", 0.5167, 0.9982, 0.6412], ["O", 0.8178, 0.8085, 0.6827], ["O", 0.0885, 0.995, 0.7579], ["Hf", 0.2079, 0.3728, 0.8845], ["O", 0.9353, 0.8593, 0.8467], ["Hf", 0.9981, 0.2619, 0.8303], ["O", 0.1393, 0.7983, 0.9594], ["Si", 0.5106, 0.2157, 0.7271], ["O", 0.6487, 0.7944, 0.6447], ["O", 0.0008, 0.3804, 0.7978], ["Hf", 0.8818, 0.4316, 0.7794], ["O", 0.4839, 0.4838, 0.9599], ["O", 0.3344, 0.8095, 0.9111], ["O", 0.6235, 0.856, 0.858], ["O", 0.9984, 0.1418, 0.9077], ["O", 0.5148, 0.9754, 0.8003], ["O", 0.823, 0.2559, 0.8476], ["O", 0.524, 0.0668, 0.8619], ["O", 0.8388, 0.1579, 0.9616], ["Si", 0.3308, 0.3358, 0.9485], ["Hf", 0.402, 0.9982, 0.8278], ["Hf", 0.1776, 0.6283, 0.7254], ["O", 0.1263, 0.7987, 0.6383], ["O", 0.8611, 0.8607, 0.9106], ["O", 0.1438, 0.2016, 0.8578], ["Hf", 0.1994, 0.8205, 0.8854], ["O", 0.5338, 0.0154, 0.9592], ["Hf", 0.7705, 0.8801, 0.8295], ["O", 0.5107, 0.0729, 0.7368], ["O", 0.5318, 0.709, 0.9118], ["O", 0.583, 0.6477, 0.7509], ["O", 0.3293, 0.2105, 0.6395], ["O", 0.6751, 0.5433, 0.683], ["Hf", 0.8231, 0.5131, 0.7084], ["Hf", 0.2916, 0.9535, 0.7168], ["O", 0.6668, 0.8298, 0.9588], ["O", 0.6224, 0.3113, 0.6387], ["Hf", 0.7939, 0.9721, 0.7004], ["Hf", 0.9299, 0.0236, 0.7727], ["O", 0.3401, 0.204, 0.9608], ["Hf", 0.1642, 0.1705, 0.6678], ["O", 0.7381, 0.4955, 0.7973], ["O", 0.868, 0.8301, 0.7907], ["O", 0.8279, 0.6943, 0.6383], ["O", 0.1543, 0.9894, 0.6899], ["O", 0.6574, 0.0209, 0.6862], ["O", 0.8948, 0.5505, 0.8537], ["Hf", 0.9497, 0.4423, 0.8798], ["O", 0.0058, 0.4908, 0.963], ["Si", 0.4974, 0.7102, 0.7348], ["O", 0.1176, 0.502, 0.6896], ["Si", 0.6933, 0.6732, 0.6587], ["O", 0.322, 0.323, 0.6877], ["N", 0.5135, 0.2112, 0.691], ["O", 0.2032, 0.3478, 0.9626], ["O", 0.3769, 0.5098, 0.8643], ["N", 0.3402, 0.6878, 0.6413], ["O", 0.5622, 0.7576, 0.7015], ["Hf", 0.4856, 0.8297, 0.6685], ["O", 0.3299, 0.5966, 0.7348], ["O", 0.6532, 0.5713, 0.8974], ["O", 0.6792, 0.0084, 0.9146], ["O", 0.0917, 0.186, 0.7935], ["O", 0.8302, 0.6378, 0.7418], ["Hf", 0.8662, 0.0131, 0.936], ["O", 0.0329, 0.9985, 0.64], ["Hf", 0.9892, 0.7956, 0.9341], ["Hf", 0.0006, 0.7801, 0.763], ["O", 0.3259, 0.3457, 0.9147], ["O", 0.6282, 0.3768, 0.7362], ["O", 0.9767, 0.1491, 0.6858], ["O", 0.2408, 0.8337, 0.8444], ["O", 0.7836, 0.2693, 0.9013], ["Hf", 0.6403, 0.035, 0.7665], ["O", 0.35, 0.162, 0.7386], ["O", 0.5154, 0.8452, 0.7505], ["O", 0.9932, 0.9759, 0.9603], ["O", 0.3419, 0.6907, 0.9609], ["N", 0.1752, 0.8014, 0.7426], ["Hf", 0.9828, 0.3281, 0.6667], ["O", 0.3196, 0.0974, 0.8077], ["O", 0.1193, 0.463, 0.9103], ["O", 0.6748, 0.3236, 0.9617], ["O", 0.9874, 0.6636, 0.6876], ["O", 0.1253, 0.3006, 0.6412], ["Hf", 0.0198, 0.0206, 0.8775], ["Hf", 0.7033, 0.194, 0.9405], ["Hf", 0.6137, 0.5033, 0.7668], ["O", 0.5491, 0.5352, 0.6405], ["Hf", 0.1671, 0.661, 0.6601], ["O", 0.7374, 0.2454, 0.7696], ["Hf", 0.5634, 0.6485, 0.872], ["Hf", 0.1501, 0.6133, 0.9376], ["O", 0.8718, 0.0563, 0.8543], ["Hf", 0.2648, 0.1801, 0.7783], ["Hf", 0.0023, 0.8344, 0.6655]]}, "definitions": "The barrier for holes is the channel's valence edge less the insulator's, and that for electrons is the insulator's conduction edge less the channel's. By our own rule, the glass's valence edge passes over one filled level for every 20 anions, which in oxides usually puts it 0.2 to 0.7 eV under the highest, and with nitrogen can put it further. Its conduction edge passes over up to as many empty levels that are spread over fewer than ten atoms.", "run_times": ["r²SCAN and HSE06 on the channel's crystal (4 atoms): 11 s on 16 vCPUs (Intel Xeon).", "melt, quench and vibrations of the glass with PET-MAD, 6 runs (102 atoms): 1,376 to 2,090 s each on 4 vCPUs (AMD EPYC).", "r²SCAN relaxation of the glass in the DFT code, 6 runs (102 atoms): 232 to 1,057 s each on 16 vCPUs (Intel Xeon).", "levels of the glass in the DFT code, once with HSE06 and twice with dielectric-dependent PBE0, 6 runs (102 atoms): 679 to 947 s each on 16 vCPUs (Intel Xeon).", "melt and quench of the insulator on the channel with PET-MAD, 10 runs (284 atoms): 782 to 2,667 s each on 16 vCPUs (AMD EPYC, Intel Xeon).", "r²SCAN relaxation of the stack in the DFT code, 10 runs (374 atoms): 452 to 1,276 s each on 16 vCPUs (Intel Xeon)."]}